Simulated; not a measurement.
{"formula": "Ba2Ag3ZnBi4", "space_group": "P-4m2", "property": "electric field gradients and quadrupole couplings", "method": {"name": "r²SCAN+rVV10", "program": "dft", "known_error": "In our tests on 74 crystals, 83 quadrupole couplings of various elements lay typically 10% from the measured ones, and within 25% four times in five, though small ones can be far off."}, "notes": ["The gradients are for atoms at rest. Vzz is the tensor's principal value of largest size. A coupling is the size of eQVzz/h, for the isotope's tabulated quadrupole moment Q (Stone, IAEA, INDC(NDS)-0833, 2021, and for Bi arXiv:2503.19488). A site's number counts its element's sites in the structure's order. The gradients are calculated with harder PAW data than usual, which can change the gradients at elements other than Bi by about a tenth.", "Spin–orbit coupling is left out, which can move the gradients at and beside Bi. In our tests it moved some heavy elements' by next to nothing, and Bi's in Bi₂Se₃ by over half."], "caution": "Some of these results are doubtful; see the notes after them.", "structure": {"cell": {"a": 4.935, "c": 11.786}, "sites": [["Ba", "2g", 0, 0.5, 0.2425], ["Ag", "1a", 0, 0, 0], ["Ag", "2g", 0, 0.5, 0.6352], ["Zn", "1b", 0.5, 0.5, 0], ["Bi", "1c", 0.5, 0.5, 0.5], ["Bi", "1d", 0, 0, 0.5], ["Bi", "2g", 0, 0.5, 0.8717]], "relaxed_in": "r²SCAN+rVV10", "starting_structure": "a calculated one from the Alexandria database"}, "values": {"sites": {"Ba": {"Vzz_1e21_V_per_m2": 2.31, "asymmetry": 0.57, "isotope": "137Ba", "quadrupole_coupling_size_MHz": 13.2, "highest_NQR_line_MHz": 6.93}, "Ag1": {"Vzz_1e21_V_per_m2": -1.61, "asymmetry": 0.0}, "Ag2": {"Vzz_1e21_V_per_m2": -4.0, "asymmetry": 0.19}, "Zn": {"Vzz_1e21_V_per_m2": -0.92, "asymmetry": 0.0, "isotope": "67Zn", "quadrupole_coupling_size_MHz": 2.71, "highest_NQR_line_MHz": 0.814}, "Bi1": {"Vzz_1e21_V_per_m2": -55.9, "asymmetry": 0.0, "Vzz_axis": "along c", "isotope": "209Bi", "quadrupole_coupling_size_MHz": 571, "highest_NQR_line_MHz": 95.1}, "Bi2": {"Vzz_1e21_V_per_m2": -60.0, "asymmetry": 0.0, "Vzz_axis": "along c", "isotope": "209Bi", "quadrupole_coupling_size_MHz": 613, "highest_NQR_line_MHz": 102}, "Bi3": {"Vzz_1e21_V_per_m2": -22.3, "asymmetry": 0.63, "Vzz_axis": "at right angles to c", "isotope": "209Bi", "quadrupole_coupling_size_MHz": 228, "highest_NQR_line_MHz": 36.7}}}, "ground_state": {"method": "r²SCAN+rVV10", "program": "dft", "energy_above_hull_meV_per_atom": 33, "magnetic_order": "none"}, "notes_on_the_results": {"notes": ["By Löwdin's projections, Bi1's p orbital along the axis of Vzz holds 1.38 electrons, and the two across it 1.08 each on average; Bi2's p orbital along the axis of Vzz holds 1.39 electrons, and the two across it 1.08 each on average; Bi3's p orbital along the axis of Vzz holds 1.40 electrons, and the two across it 1.35 each on average. These counts move charge from anions to cations, so they compare only between sites with like neighbours, and to about 0.03 electron. In our tests such counts followed large changes of a gradient, but not always those of about 10%.", "At Ba, Ag1, Ag2 and Zn, a coarser mesh of k-points may change the gradient by up to a quarter, or by 0.04 × 10²¹ V/m² where it is small.", "The remaining notes are on the crystal's structure and ground state.", "Spin–orbit coupling takes the ground state's density of states at the Fermi level from 0.15 to 0.19 per eV per atom."]}, "run_times": {"this_property": ["r²SCAN+rVV10 single point with electric field gradients, 2 runs (10 atoms, 800 eV cutoff): 68 s (648 k-points) and 1.7 min (1,440 k-points) on 16 vCPUs (AMD EPYC).", "r²SCAN+rVV10 single point (10 atoms, 294 k-points): 53 s on 4 vCPUs (AMD EPYC).", "Together these used 49 vCPU-minutes."]}}